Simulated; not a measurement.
{"film": "Ru", "face": "Ru(10-11)", "precursor": "Ru(C2H5)Cp(CO)2", "co_reactants": ["O3", "H2"], "abbreviations": {"CpH": "cyclopentadiene, C5H6", "Cp": "cyclopentadienyl, C5H5"}, "about": "A calculated cycle of thermal atomic layer deposition (ALD), in growth on one face of the film itself, so it says nothing of nucleation on another material. Its values are calculated, and use a measurement only where they say so. The precursor and the process may never have been tried, and volatility wasn't calculated. * marks an adsorbed species, (g) a gas and (s) a solid. Formulas show which atoms are joined, and no multiple bonds.", "caveat": "In rev-vdW-DF2's tests of this slab with Cl, CO and an adatom, a finer k-mesh than the energies' moved an energy of adsorption by up to 0.02 eV (1.0%), a wider cell (where the site was the same) by 0.008 eV (0.4%), and more held layers by 0.09 eV (4.8%), where the percentages are of those energies' mean size.", "series": ["Thermal ALD on Ru(10-11) with O3 and then H2, in which the metal's precursor changes", "Thermal ALD on Ru(10-11) from Ru(C2H5)Cp(CO)2, in which the co-reactant changes", "Thermal ALD from Ru(C2H5)Cp(CO)2 and O3 and then H2, in which the film or its face changes"], "conditions": "Ru(C2H5)Cp(CO)2 at 10 Pa for 2 s, then O3 at 100 Pa for 10 s, then H2 at 100 Pa for 10 s, each followed by 5 s in vacuum.", "method": {"slab": "The slab was cut from the crystal at rev-vdW-DF2's lattice (a = 2.711, c = 4.276 Å), and is 6.5 Å thick, with its lowest 50% of atoms held. In rev-vdW-DF2 its surface energy is 10% above that of the lowest face that was tried, (0001).", "dft": "Plane-wave PAW DFT in our DFT code. Each adsorbed fragment and each step was calculated alone on a slab about 11 to 14 Å wide. Learned potentials proposed poses and paths, and rev-vdW-DF2 gave the structures and the adsorbates' harmonic vibrations. r²SCAN+rVV10, optB88-vdW and RPBE are single points on those. optB88-vdW is close kin to rev-vdW-DF2, so their agreement shows little. RPBE has no dispersion, and can leave a molecule unbound on those structures, which acts as a false barrier to its landing, so its kinetics means little for bulky precursors.", "network": "The steps were listed by rule: the loss of each ligand, the scissions of small fragments, chosen transfers of H and of ligands, and the ways to volatile products. A step outside that list may be faster. A metal complex or silane that any of our cycles doses is taken only in the pose in which it lands, even where a step makes it on the face. Some have a form that is lower by 0.2 to about 2 eV, so such a step can be far too slow. A larger ligand breaks down only by the one or two routes that a rough search with the learned potential PET-MAD found easiest, and takes H in one order. That choice matters: for one Ru precursor, adding other cycles' carbon fragments cut the growth 7 to 600 times, and the precursor's own deposition thousands of times.", "rates": "Harmonic transition-state theory, on the adsorbates' own modes less a saddle's lowest, with those under 50 cm⁻¹ raised to that, and ideal gases with their full entropy. There's no tunnelling, and equivalent paths count once. Diffusion and a molecule's landing in its adsorbed state are assumed to have no barrier. An atom joins or leaves a solid, with no barrier, as a bare adatom. On a flat face a lone one usually lies well above the solid, so the last ligand may leave more easily at a real step or island. A metal atom can also do so with one of the face's O, as at a kink, and in a further run with one halogen. Either can give etching, which may or may not be real. Where DFT's layers of a compound film's own elements, or of Al or Zn, gather into islands, atoms also pass straight between those and the solids, which can speed etching as well as growth, though a step's values are a lone adatom's. Other atoms first have to leave theirs.", "simulation": "Our own mean-field rate equations, with 15 sites a nm² and nothing fitted to measurements, ran from the clean face for up to 100 cycles. Residues can go on building up for thousands, so even a growth that isn't marked as still changing may later fall, or stop. By-products never return, one with a metal, Si or B but no C or H leaves no faster than its vapour pressure in that functional allows (where it isn't also a reactant, and the calculated solids and 100 Pa of O2 can make it up; RPBE's is often many powers of ten above the others', and can give false etching), and the face keeps its structure. In a cycle, residues stay on top and block the face, and a solid that their chemical potentials favour is only noted. The precursor was also run by itself, on the steps that all its cycles on this face share, and once more with its metal's carbides, nitrides, oxides and phosphides free to grow and one atomic layer of the film within reach. Any carbon of its own can also become graphite, with no barrier, in a third such run, and in no other. In those three its own O, and its N except on a nitride, are crowded as its other fragments are. No other solid has a surface of its own, so the model can miss the growth of an oxide that ends a real window. The cycles ended sooner only where they repeated exactly, or were very slow to integrate. Any others are marked as still changing if their deposit varied by over 5% plus 0.005 atoms a nm² in the last 30, unless they swing. A swing's mean can depend on the time steps. Bare foreign adatoms that are under 1e-20 a site name no solid, unless the face also holds islands of them, or bare carbon chains.", "crowding": "A fragment's binding weakens as in DFT's layers of it, or of one with the same two or more atoms other than H, and steeply beyond the densest, which a small cell can make too sharp for a large ligand. Any other, and NH3, is raised by the layer's spreading pressure times its van der Waals footprint, and if it's volatile by at most its binding. Any attraction in DFT's layers is left out, unless single atoms gather into islands. A gas with a calculated vapour pressure counts as volatile above 1e-4 Pa, a sharp switch that can itself start or stop the growth. Only this cycle's own layers lend their curves, so another cycle on this face may crowd the same fragment differently. A molecule that may lie on top of the layer takes almost no room, so one that evaporates slowly can pile up past a layer. A metal complex's saddle is raised as its reactants are, and any other by the mean of its two sides. There are no hydrogen bonds between unlike species, so NH3 and H2O are hindered too much. In 5678 of our rev-vdW-DF2 calculations of a fragment or a saddle in a layer of another, made after this rule was chosen, the mean rise was 0.52 eV, and 0.80 eV by this rule, whose mean error was 0.50 eV (77% of the rises' mean size). 40% of those layers were of O, CO, Cl or F, and 75% on pure metals. A full layer can jam, since a step's products need their whole size in it, which can give a false lack of growth. Growth can be very sensitive to those sizes: making one residue 7% smaller cut one cycle's a hundredfold, and giving fragments that differ only in H their own sizes, in place of one, moved some onsets by over 200 K, in several functionals alike. The model also assumes that H crowds only H, that bare metal atoms crowd only each other, that a co-reactant's own O, N, halogen, Si, B, Al or Zn species crowd only each other (but for O beside a halide or oxide precursor), and that all the rest crowd each other. In DFT's layers those groups do crowd each other. The assumption stands in for a real layer's defects and for reactions on top of it, so the groups' amounts can add up to more than a real face holds. One further run has a single group. Where a layer was calculated in two cells, and its lone fragment binds more strongly in the wider one than in the narrower, that gain is left out, as is any smaller repulsion. Here an adsorbed metal atom with two or more O and nothing else is crowded as those O are, since by its footprint it would take the place of a layer of O. DFT's few cells of such oxides among O crowd them less than that, so their escape may be underestimated."}, "checks_against_measurements": ["This model missed our pass mark against published processes (70% of each outcome right, and temperatures within 50 K, better than guessing their median and 75% in order). So did an earlier version, whose cases guided its changes. It ran at its own doses, on flat faces, and is fitted to no case, but wasn't built blind to any. Growth counted, self-limited or not, at any temperature that the paper tried, unless one foreign solid stayed favoured. The figures are rev-vdW-DF2's. Its new cases are too few for a pass. Of 6 processes that grew the metal, it grew it in 3, but all of those are just old cases with one more dose. In 6 that grew an oxide or a nitride, it grew no metal, but nothing else either. For 7 precursors, its temperatures of decomposition were a mean 219 K from the published ones (42% of the absolute temperature; +162 K with its sign), or 120 K (23%; +40 K) if their carbon can become graphite, against 85 K for guessing their median. Many of the published ones are only upper bounds, and one is disputed. On the old cases, which are no test of the changes, it grew the metal in 19 of the 24 that did (RPBE in 4, and rev-vdW-DF2 in 2 if every adsorbate crowds every other), and wrongly in 3 of the 11 that didn't. It was off by 78 K (16%; +58 K) in 18 lowest reported temperatures of growth, against 47 K for guessing, and by 267 K (50%; +255 K) in 8 of decomposition, or 126 K (24%; +37 K) with graphite, against 86 K. Temperatures outside 50 to 650 °C count as those ends, and without graphite 9 of the 15 precursors didn't decompose below 650 °C. Most of the processes that grew the metal burn the ligands of Ru, Rh or Ir, and none confirms the model's growth from a chloride, or of a silicide or an aluminide.", "The model also missed our pass mark on published processes for Co, Cu, Ni, Pt, W and four nitrides, with no silicide or aluminide among them. They were listed beforehand, but the model was then changed after runs on closely related cycles, and a few weren't calculated. In rev-vdW-DF2 it grew the metal in 13 of 15 that did (7 if every adsorbate crowds every other, and 4 in RPBE), though two of those were only a Cu precursor's own decomposition. The count stayed at 13 until more of nitrogen's steps were added, which made it 14, but that came after these results had been seen, so the gain is no test. It grew the metal in just 2 of 12 more that had been set aside as poorer tests. It grew a conducting nitride in 2 of 10 that did, and only from 450 °C. Of 28 that gave an oxide, another nitride or nothing, it wrongly grew the conductor in 11 (4 with that crowding), and nothing in 14. With O₂ or O₃ as the only co-reactant, all 12 processes of Co, Cu, Ni and W really gave oxides, but it gave the metal in 7. It was off by a mean 122 K (23% of the absolute temperature; +89 K with its sign) in 11 lowest reported temperatures of growth, most of all on the nitrides, against 79 K for guessing their median. In 11 temperatures of decomposition, many only bounds and none on Cu or Ni, it was off by 264 K (51%; +264 K), or 135 K (26%; +84 K) with graphite, against 66 K. Those figures count as 650 °C the 2 that didn't grow below that, and the 7 that didn't decompose (1 with graphite).", "Against the tabulated enthalpies of 26 whole reactions of 12 precursors (halides, carbonyls and RuO₄), for each molecule of precursor, the mean absolute error was 1.57 eV (47% of the mean size) in rev-vdW-DF2, 1.59 (47%) in r²SCAN+rVV10, 1.94 (57%) in optB88-vdW and 1.76 (52%) in RPBE. Every one was too far uphill in every method, so the methods' spread doesn't show this error. VASP repeated three of them in all but RPBE, and was a further 0.05 to 0.36 eV uphill (2% to 13% of the error). In rev-vdW-DF2, 93 differences between them of over 0.3 eV (5.1 on average) were 15% off, and 95% had the right sign. So rev-vdW-DF2 missed our pass mark (0.5 eV and 15%). For 3 that burn two precursors' ligands, the mean absolute error was 5.53 eV (8.9% of the mean size) in rev-vdW-DF2, 4.46 (7.1%) in r²SCAN+rVV10, 5.67 (9.1%) in optB88-vdW and 4.88 (7.8%) in RPBE. So rev-vdW-DF2 missed our pass mark (the same).", "Against 15 barriers of small molecules on Ru, Rh, Ir and NiAl, derived from measurements (three are those of functionals that match molecular beams, one of them RPBE), the mean absolute error was 0.41 eV (46% of the mean size) in rev-vdW-DF2, 0.50 (55%) in r²SCAN+rVV10, 0.35 (39%) in optB88-vdW and 0.16 (18%) in RPBE. On average rev-vdW-DF2 put the 7 from the gas 0.56 eV (77%) too low, the 5 splittings on the surface 0.29 eV (31%) too low and the 3 recombinations 0.28 eV (22%) too high. In rev-vdW-DF2, 29 differences between them of over 0.2 eV (0.87 on average) were 58% off, and 86% had the right sign. So rev-vdW-DF2 missed our pass mark (0.2 eV and 25%, with differences under 50% off and 85% right in sign). RPBE met it. Trends between faces are barely tested. No measured case had a halogen, a precursor or a large ligand, or was on Mo or a silicide.", "Against 9 binding energies of H, O and small molecules on Ru, Rh and Ir, derived from measurements, the mean absolute error was 0.33 eV (29% of the mean size) in rev-vdW-DF2, 0.49 (43%) in r²SCAN+rVV10, 0.33 (29%) in optB88-vdW and 0.29 (25%) in RPBE. In rev-vdW-DF2, all of them were too strong. RPBE's error is mostly that of NH₃ and two alkanes, which it binds too weakly or not at all. In rev-vdW-DF2, 7 differences between them of over 0.2 eV (0.61 on average) were 25% off, and 100% had the right sign. So rev-vdW-DF2 missed our pass mark (0.2 eV and 25%, with differences under 50% off and 85% right in sign). Trends between faces are barely tested. No measured case had a halogen, a precursor or a large ligand, or was on Mo or a compound."], "this_network": {"fragments": 95, "steps": {"with a saddle": 169, "with no saddle on their lowest proposed path": 3, "with an estimated top": 5}, "layers": 13}, "how_steps_are_given": "Each functional's list is the reaction energy and the barrier (electronic, in eV), and log10 of the rate constant per second at 200, 300 and 400 °C. All are for the bare face, and count from reactants that lie apart, so crowding changes them. A rate is the constant times each reactant's coverage, and a landing's is for one site at its dose's pressure. The bonds and the prefactor are rev-vdW-DF2's, and the prefactor goes with the electronic barrier at 300 °C. The lists of fastest steps rank only scissions, chosen transfers and desorption, and not additions or most other reverse steps, which may be faster.", "cycle": {"simulation": "rev-vdW-DF2's at 300 °C", "outcome": "self-limited growth", "its last cycle's balance for each Ru atom, to two figures, without traces but with side reactions, which an endless supply of gas can make huge": "Ru(C2H5)Cp(CO)2(g) + 5.1e+06 O3(g) + 0.96 H2(g) → Ru(s) + 0.62 C2H4(g) + 5.7 CO2(g) + 2 CO(g) + 7.7e+06 O2(g) + 4.7 H2O(g)", "route": "One closed route along that cycle's net flows, for one unit of Ru. Others run beside it, so its net reaction needn't be the balance. On balance this route takes up no H2.", "net": {"reaction": "Ru(C2H5)Cp(CO)2(g) + 19/3 O3(g) → Ru(s) + 7 CO2(g) + 2 CO(g) + 5 H2O(g)", "electronic energy, and free energy at 200, 300 and 400 °C with each gas at 1 bar, in eV": {"rev-vdW-DF2": [-46.2, -50.46, -51.38, -52.29], "r²SCAN+rVV10": [-48.75, -53.01, -53.93, -54.84], "optB88-vdW": [-46.53, -50.79, -51.71, -52.62], "RPBE": [-46.76, -51.02, -51.94, -52.85]}, "agreement": "The functionals agree on the sign at 300 °C, where they differ by up to 2.55 eV, or 5% of its mean size.", "by_other_methods": {"about": "Enthalpy at 298 K, partly from measurement. The gases and the solid's free atoms are in each method, in Gaussians, with rev-vdW-DF2's vibrations. The atoms condense by their elements' measured enthalpies of sublimation (CRC Handbook, 2000), and a compound forms from its elements in rev-vdW-DF2. It has no spin–orbit coupling, whose lowering of a heavy atom would put deposition further downhill. No rate or simulation uses it. Against the tabulated enthalpies of 12 reductions of gaseous halides and oxides by H₂, the mean absolute error was 0.46 eV (20% of the mean size) in ωB97M-V, 0.55 (23%) in ωB97M(2) and 0.35 (15%) in CCSD(T). So ωB97M-V missed our pass mark (0.5 eV and 15%). On the 26 reactions by which the slabs' methods were checked, the mean absolute error was 0.72 eV (21% of the mean size) in ωB97M-V, 0.85 (25%) in ωB97M(2) and 0.32 (9.4%) in CCSD(T). On the 3 that burn ligands, the mean absolute error was 1.68 eV (2.7% of the mean size) in ωB97M-V, 1.68 (2.7%) in ωB97M(2) and 0.32 (2.1%) in CCSD(T) (on the 1 that gave a value). No scored case had Rh or Ir.", "enthalpy_at_25_°C_eV": {"CCSD(T)": -50.8, "ωB97M-V": -52.61, "ωB97M(2)": -51.72}}}, "doses": [{"dose": "Ru(C2H5)Cp(CO)2", "sum": "Ru(C2H5)Cp(CO)2(g) → Ru(s) + 7/4 CCHCHC* + 2 CO(g) + 13/4 H2(g)", "steps": [{"step": "Ru(C2H5)Cp(CO)2(g) → Ru(C2H5)Cp(CO)2*", "rev-vdW-DF2": [-3.6, 0.0, 3.7, 3.7, 3.6], "r²SCAN+rVV10": [-4.15, 0.0, 3.7, 3.7, 3.6], "optB88-vdW": [-3.28, 0.0, 3.7, 3.7, 3.6], "RPBE": [-0.73, 0.0, 3.7, 3.5, 2.5]}, {"step": "Ru(C2H5)Cp(CO)2* → Ru(cyclo[CCHCHCHCH])(C2H5)(CO)2* + H*", "rev-vdW-DF2": [-1.54, 0.13, 13.0, 13.1, 13.1], "r²SCAN+rVV10": [-1.69, 0.07, 13.0, 13.1, 13.1], "optB88-vdW": [-1.5, 0.23, 12.3, 12.5, 12.6], "RPBE": [-1.41, 0.28, 11.7, 12.0, 12.2], "bonds_at_the_saddle": "C–H 1.54 Å", "log10_prefactor": 14.3}, {"step": "Ru(cyclo[CCHCHCHCH])(C2H5)(CO)2* → Ru(C2H5)(CO)2* + cyclo[CCHCHCHCH]*", "rev-vdW-DF2": [0.03, 0.88, 5.0, 6.6, 7.8], "r²SCAN+rVV10": [-0.05, 0.95, 4.2, 6.0, 7.2], "optB88-vdW": [0.13, 0.83, 5.5, 7.1, 8.2], "RPBE": [0.0, 0.63, 7.6, 8.8, 9.6], "bonds_at_the_saddle": "Ru–C 3.21 Å", "log10_prefactor": 14.3}, {"step": "Ru(C2H5)(CO)2* → Ru(C2H5)(CO)* + CO*", "rev-vdW-DF2": [-0.13, 0.09, 11.9, 12.0, 12.2], "r²SCAN+rVV10": [-0.07, 0.12, 11.6, 11.8, 11.9], "optB88-vdW": [-0.09, 0.07, 12.2, 12.3, 12.4], "RPBE": [-0.21, 0.01, 12.8, 12.8, 12.8], "bonds_at_the_saddle": "Ru–C 2.79 Å", "log10_prefactor": 12.9}, {"step": "cyclo[CCHCHCHCH]* → CHCHCHCCH*", "rev-vdW-DF2": [-0.46, 0.46, 8.4, 9.3, 9.8], "r²SCAN+rVV10": [-0.54, 0.48, 8.2, 9.1, 9.7], "optB88-vdW": [-0.4, 0.49, 8.1, 9.0, 9.6], "RPBE": [-0.42, 0.47, 8.4, 9.2, 9.8], "bonds_at_the_saddle": "C–C 1.89 Å", "log10_prefactor": 13.3}, {"step": "Ru(C2H5)(CO)* → Ru(C2H5)* + CO*", "rev-vdW-DF2": [-0.28, 0.07, 12.1, 12.3, 12.5], "r²SCAN+rVV10": [-0.21, 0.11, 11.7, 11.9, 12.1], "optB88-vdW": [-0.36, 0.0, 13.0, 13.1, 13.1], "RPBE": [-0.51, 0.0, 13.0, 13.1, 13.1], "bonds_at_the_saddle": "Ru–C 2.53 Å", "log10_prefactor": 12.9}, {"step": "CHCHCHCCH* → CHCCHCHC* + H*", "rev-vdW-DF2": [-0.4, 0.37, 10.4, 10.9, 11.3], "r²SCAN+rVV10": [-0.46, 0.38, 10.2, 10.8, 11.2], "optB88-vdW": [-0.36, 0.38, 10.2, 10.8, 11.2], "RPBE": [-0.41, 0.36, 10.4, 11.0, 11.4], "bonds_at_the_saddle": "C–H 1.61 Å", "log10_prefactor": 14.2}, {"step": "CHCCHCHC* → CCHCHC* + CH*", "rev-vdW-DF2": [-1.01, 0.57, 7.2, 8.2, 9.0], "r²SCAN+rVV10": [-1.15, 0.56, 7.3, 8.3, 9.0], "optB88-vdW": [-0.9, 0.65, 6.3, 7.5, 8.3], "RPBE": [-0.92, 0.62, 6.7, 7.8, 8.5], "bonds_at_the_saddle": "C–C 1.89 Å", "log10_prefactor": 13.2}, {"step": "Ru(C2H5)* → Ru(C2H4)* + H*", "rev-vdW-DF2": [-0.32, 0.28, 10.3, 10.7, 10.9], "r²SCAN+rVV10": [-0.42, 0.25, 10.6, 10.9, 11.1], "optB88-vdW": [-0.24, 0.37, 9.3, 9.9, 10.2], "RPBE": [-0.1, 0.43, 8.7, 9.3, 9.8], "bonds_at_the_saddle": "C–H 1.56 Å", "log10_prefactor": 13.1}, {"step": "Ru(C2H4)* → Ru* + C2H4*", "note": "Its top is the highest of several saddles.", "rev-vdW-DF2": [-0.1, 0.36, 8.7, 9.3, 9.7], "r²SCAN+rVV10": [-0.11, 0.33, 9.1, 9.5, 9.9], "optB88-vdW": [-0.01, 0.44, 7.9, 8.6, 9.0], "RPBE": [0.25, 0.7, 5.1, 6.3, 7.1], "bonds_at_the_saddle": "Ru–C 2.23 Å", "log10_prefactor": 12.4}, {"step": "C2H4* → CH2CH* + H*", "rev-vdW-DF2": [-0.28, 0.34, 10.5, 10.9, 11.2], "r²SCAN+rVV10": [-0.34, 0.35, 10.5, 10.9, 11.2], "optB88-vdW": [-0.21, 0.41, 9.8, 10.3, 10.7], "RPBE": [-0.24, 0.42, 9.7, 10.3, 10.7], "bonds_at_the_saddle": "C–H 1.53 Å", "log10_prefactor": 13.9}, {"step": "CH2CH* → C2H2* + H*", "rev-vdW-DF2": [-0.68, 0.08, 13.0, 13.1, 13.1], "r²SCAN+rVV10": [-0.77, 0.1, 12.9, 12.9, 12.9], "optB88-vdW": [-0.56, 0.11, 12.8, 12.9, 12.9], "RPBE": [-0.54, 0.19, 11.9, 12.1, 12.3], "bonds_at_the_saddle": "C–H 1.52 Å", "log10_prefactor": 13.8}, {"step": "C2H2* → CHC* + H*", "rev-vdW-DF2": [-0.27, 0.56, 8.4, 9.3, 9.9], "r²SCAN+rVV10": [-0.35, 0.57, 8.3, 9.2, 9.8], "optB88-vdW": [-0.2, 0.58, 8.3, 9.2, 9.8], "RPBE": [-0.2, 0.61, 7.9, 8.9, 9.6], "bonds_at_the_saddle": "C–H 1.49 Å", "log10_prefactor": 14.2}, {"step": "CO* → CO(g)", "times": "2", "rev-vdW-DF2": [2.19, 2.19, -6.9, -2.9, -0.2], "r²SCAN+rVV10": [2.37, 2.37, -8.8, -4.5, -1.5], "optB88-vdW": [2.07, 2.07, -5.6, -1.8, 0.7], "RPBE": [1.63, 1.63, -0.9, 2.0, 4.0], "log10_prefactor": 16.3}, {"step": "CH* → C* + H*", "times": "1/2", "rev-vdW-DF2": [-0.12, 0.9, 5.1, 6.6, 7.6], "r²SCAN+rVV10": [-0.23, 0.88, 5.3, 6.8, 7.8], "optB88-vdW": [-0.03, 1.01, 4.0, 5.7, 6.8], "RPBE": [-0.03, 0.97, 4.4, 6.0, 7.1], "bonds_at_the_saddle": "C–H 1.47 Å", "log10_prefactor": 14.5}, {"step": "CH* + C* → CHC*", "times": "1/2", "rev-vdW-DF2": [1.05, 1.58, -3.8, -0.8, 1.3], "r²SCAN+rVV10": [1.2, 1.72, -5.2, -2.0, 0.2], "optB88-vdW": [0.97, 1.55, -3.5, -0.6, 1.4], "RPBE": [0.96, 1.52, -3.1, -0.3, 1.7], "bonds_at_the_saddle": "C–C 1.92 Å", "log10_prefactor": 13.1}, {"step": "2 CHC* → CCHCHC*", "times": "3/4", "rev-vdW-DF2": [-0.2, 1.27, -0.8, 1.6, 3.3], "r²SCAN+rVV10": [-0.11, 1.41, -2.3, 0.4, 2.2], "optB88-vdW": [-0.28, 1.22, -0.3, 2.0, 3.6], "RPBE": [-0.21, 1.32, -1.3, 1.1, 2.9], "bonds_at_the_saddle": "C–C 2.02 Å", "log10_prefactor": 12.8}, {"step": "2 H* → H2*, with no saddle by assumption", "times": "13/4", "note": "Many starts of H2* fell apart as they relaxed on the learned potential PET-MAD, so the simulation lets it split and rejoin with no saddle, beside any path that has one. DFT didn't test that.", "reaction_energy_eV": {"rev-vdW-DF2": 0.81, "r²SCAN+rVV10": 0.92, "optB88-vdW": 0.74, "RPBE": 0.74}}, {"step": "H2* → H2(g)", "times": "13/4", "rev-vdW-DF2": [0.53, 0.53, 9.0, 9.9, 10.5], "r²SCAN+rVV10": [0.68, 0.68, 7.4, 8.6, 9.4], "optB88-vdW": [0.47, 0.47, 9.6, 10.4, 10.9], "RPBE": [0.32, 0.32, 11.3, 11.8, 12.1], "log10_prefactor": 14.6}, {"step": "Ru* → Ru(s)", "reaction_energy_eV": {"rev-vdW-DF2": -0.82, "r²SCAN+rVV10": -0.86, "optB88-vdW": -0.75, "RPBE": -0.7}}]}, {"dose": "O3", "sum": "7/4 CCHCHC* + 19/3 O3(g) → 7 CO2(g) + 7/4 H2O(g) + 13/4 O*", "steps": [{"step": "CCHCHC* → 2 CHC*", "times": "7/4", "rev-vdW-DF2": [0.2, 1.47, -1.1, 1.5, 3.4], "r²SCAN+rVV10": [0.11, 1.52, -1.6, 1.1, 3.0], "optB88-vdW": [0.28, 1.5, -1.4, 1.2, 3.1], "RPBE": [0.21, 1.53, -1.7, 1.0, 2.9], "bonds_at_the_saddle": "C–C 2.02 Å", "log10_prefactor": 14.5}, {"step": "O3(g) → 3 O*", "times": "19/3", "note": "No minimum was found for O3*, whose pieces stand for it.", "rev-vdW-DF2": [-10.74, 0.0, 5.1, 5.0, 5.0], "r²SCAN+rVV10": [-11.52, 0.0, 5.1, 5.0, 5.0], "optB88-vdW": [-10.78, 0.0, 5.1, 5.0, 5.0], "RPBE": [-9.54, 0.0, 5.1, 5.0, 5.0]}, {"step": "CHC* + O* → CHCO*", "times": "7/2", "rev-vdW-DF2": [0.94, 1.72, -5.5, -2.3, -0.1], "r²SCAN+rVV10": [0.98, 1.86, -7.0, -3.6, -1.1], "optB88-vdW": [0.91, 1.64, -4.6, -1.6, 0.6], "RPBE": [0.93, 1.72, -5.6, -2.4, -0.1], "bonds_at_the_saddle": "C–O 1.89 Å", "log10_prefactor": 12.8}, {"step": "CHCO* → CO* + CH*", "times": "7/2", "rev-vdW-DF2": [0.44, 8.9, 9.8, 10.3], "r²SCAN+rVV10": [-1.23, 0.53, 8.0, 9.0, 9.6], "optB88-vdW": [-1.2, 0.41, 9.2, 10.0, 10.5], "RPBE": [-1.37, 0.18, 11.7, 12.1, 12.3], "bonds_at_the_saddle": "C–C 1.73 Å", "log10_prefactor": 13.6}, {"step": "CH* + O* → HCO*", "times": "7/2", "rev-vdW-DF2": [1.33, 1.9, -7.3, -3.7, -1.2], "r²SCAN+rVV10": [1.44, 2.04, -8.8, -5.0, -2.3], "optB88-vdW": [1.26, 1.81, -6.4, -3.0, -0.6], "RPBE": [1.3, 1.89, -7.3, -3.7, -1.2], "bonds_at_the_saddle": "C–O 1.90 Å", "log10_prefactor": 12.9}, {"step": "HCO* → CO* + H*", "times": "7/2", "rev-vdW-DF2": [-0.67, 0.53, 9.0, 9.8, 10.4], "r²SCAN+rVV10": [-0.71, 0.48, 9.5, 10.3, 10.8], "optB88-vdW": [-0.6, 0.59, 8.3, 9.2, 9.9], "RPBE": [-0.81, 0.52, 9.1, 9.9, 10.5], "bonds_at_the_saddle": "C–H 1.49 Å", "log10_prefactor": 14.5}, {"step": "CO* + O* → CO2*", "times": "7", "rev-vdW-DF2": [1.28, 1.52, -3.3, -0.5, 1.5], "r²SCAN+rVV10": [1.24, 1.58, -4.0, -1.0, 1.0], "optB88-vdW": [1.27, 1.46, -2.7, 0.1, 2.0], "RPBE": [1.4, 1.51, -3.2, -0.4, 1.6], "bonds_at_the_saddle": "C–O 1.68 Å", "log10_prefactor": 12.9}, {"step": "CO2* → CO2(g)", "times": "7", "rev-vdW-DF2": [0.86, 0.86, 7.4, 9.0, 10.1], "r²SCAN+rVV10": [1.14, 1.14, 4.4, 6.5, 8.0], "optB88-vdW": [0.79, 0.79, 8.1, 9.6, 10.6], "RPBE": [-0.15, 0.0, 13.0, 13.1, 13.1], "log10_prefactor": 16.5}, {"step": "H* + O* → OH*", "times": "7/2", "rev-vdW-DF2": [0.59, 1.33, -0.3, 2.1, 3.8], "r²SCAN+rVV10": [0.61, 1.43, -1.4, 1.2, 3.0], "optB88-vdW": [0.55, 1.32, -0.2, 2.1, 3.8], "RPBE": [0.6, 1.34, -0.4, 2.0, 3.7], "bonds_at_the_saddle": "O–H 1.35 Å", "log10_prefactor": 13.8}, {"step": "2 OH* → H2O* + O*", "times": "7/4", "rev-vdW-DF2": [0.23, 0.61, 6.4, 7.5, 8.3], "r²SCAN+rVV10": [0.36, 0.72, 5.2, 6.5, 7.4], "optB88-vdW": [0.21, 0.56, 6.9, 7.9, 8.6], "RPBE": [-0.07, 0.46, 8.0, 8.8, 9.4], "bonds_at_the_saddle": "O–H 1.05 Å, H–O 1.48 Å", "log10_prefactor": 12.8}, {"step": "H2O* → H2O(g)", "times": "7/4", "rev-vdW-DF2": [0.65, 0.65, 8.6, 9.6, 10.3], "r²SCAN+rVV10": [0.78, 0.78, 7.3, 8.5, 9.4], "optB88-vdW": [0.66, 0.66, 8.5, 9.6, 10.2], "RPBE": [0.26, 0.26, 12.8, 13.1, 13.1], "log10_prefactor": 15.4}]}, {"dose": "H2", "sum": "13/4 H2(g) + 13/4 O* → 13/4 H2O(g)", "steps": [{"step": "H2(g) → H2*", "times": "13/4", "rev-vdW-DF2": [-0.53, 0.0, 5.8, 5.7, 5.7], "r²SCAN+rVV10": [-0.68, 0.0, 5.8, 5.7, 5.7], "optB88-vdW": [-0.47, 0.0, 5.8, 5.7, 5.7], "RPBE": [-0.32, 0.0, 5.8, 5.7, 5.7]}, {"step": "H2* → 2 H*, with no saddle by assumption", "times": "13/4", "note": "Many starts of H2* fell apart as they relaxed on the learned potential PET-MAD, so the simulation lets it split and rejoin with no saddle, beside any path that has one. DFT didn't test that.", "reaction_energy_eV": {"rev-vdW-DF2": -0.81, "r²SCAN+rVV10": -0.92, "optB88-vdW": -0.74, "RPBE": -0.74}}, {"step": "H* + O* → OH*", "times": "13/2", "values": "as above"}, {"step": "2 OH* → H2O* + O*", "times": "13/4", "values": "as above"}, {"step": "H2O* → H2O(g)", "times": "13/4", "values": "as above"}]}]}, "competing_reactions": {"fastest_steps_of_each_reactant_and_ligand": {"Ru(C2H5)Cp(CO)2*": [{"step": "Ru(C2H5)Cp(CO)2* → Ru(cyclo[CCHCHCHCH])(C2H5)(CO)2* + H*", "values": "as above"}, {"step": "Ru(C2H5)Cp(CO)2* → Ru(C2H5)(CO)2* + (Cp)*", "note": "Its top is the highest of several saddles.", "rev-vdW-DF2": [-1.52, 0.24, 10.7, 11.1, 11.4], "r²SCAN+rVV10": [-1.71, 0.27, 10.5, 11.0, 11.3], "optB88-vdW": [-1.42, 0.24, 10.8, 11.2, 11.5], "RPBE": [-1.45, 0.28, 10.4, 10.9, 11.2], "bonds_at_the_saddle": "Ru–C 2.17 Å", "log10_prefactor": 13.3}, {"step": "Ru(C2H5)Cp(CO)2* → Ru(C2H5)Cp(CO)* + CO*", "rev-vdW-DF2": [0.4, 8.3, 9.1, 9.7], "r²SCAN+rVV10": [-1.3, 0.44, 7.9, 8.8, 9.5], "optB88-vdW": [0.25, 10.0, 10.5, 10.9], "RPBE": [-1.4, 0.18, 10.7, 11.1, 11.4], "bonds_at_the_saddle": "Ru–C 2.17 Å", "log10_prefactor": 12.7}, {"step": "Ru(C2H5)Cp(CO)2* → Ru(C2H5)Cp(CO)2(g)", "rev-vdW-DF2": [3.6, 3.6, -18.7, -11.9, -7.2], "r²SCAN+rVV10": [4.15, 4.15, -24.6, -16.8, -11.3], "optB88-vdW": [3.28, 3.28, -15.4, -9.2, -4.9], "RPBE": [0.73, 0.73, 11.8, 13.1, 13.1], "log10_prefactor": 19.7}], "H2*": [{"step": "H2* → 2 H*", "rev-vdW-DF2": [-0.81, 0.03, 13.0, 13.1, 13.1], "r²SCAN+rVV10": [-0.92, 0.02, 13.0, 13.1, 13.1], "optB88-vdW": [-0.74, 0.05, 12.9, 12.9, 12.9], "RPBE": [-0.74, 0.04, 13.0, 13.0, 13.0], "bonds_at_the_saddle": "H–H 1.07 Å", "log10_prefactor": 13.3}, {"step": "H2* → H2(g)", "values": "as above"}], "C2H5*": [{"step": "C2H5* → C2H4* + H*", "rev-vdW-DF2": [-0.48, 0.23, 11.5, 11.7, 11.9], "r²SCAN+rVV10": [-0.56, 0.21, 11.7, 11.8, 12.0], "optB88-vdW": [-0.41, 0.31, 10.6, 11.0, 11.3], "RPBE": [-0.31, 0.36, 10.1, 10.6, 10.9], "bonds_at_the_saddle": "C–H 1.52 Å", "log10_prefactor": 13.7}, {"step": "C2H5* → CH3CH* + H*", "rev-vdW-DF2": [-0.51, 0.26, 11.4, 11.7, 11.9], "r²SCAN+rVV10": [-0.56, 0.27, 11.3, 11.6, 11.9], "optB88-vdW": [-0.43, 0.32, 10.8, 11.2, 11.5], "RPBE": [-0.5, 0.28, 11.2, 11.5, 11.8], "bonds_at_the_saddle": "C–H 1.56 Å", "log10_prefactor": 14.0}, {"step": "C2H5* → CH2* + CH3*", "rev-vdW-DF2": [-0.52, 0.92, 4.0, 5.6, 6.8], "r²SCAN+rVV10": [-0.63, 0.98, 3.3, 5.1, 6.3], "optB88-vdW": [-0.39, 0.94, 3.8, 5.5, 6.6], "RPBE": [-0.31, 0.97, 3.4, 5.1, 6.4], "bonds_at_the_saddle": "C–C 2.05 Å", "log10_prefactor": 13.7}], "(Cp)*": [{"step": "(Cp)* → cyclo[CCHCHCHCH]* + H*", "rev-vdW-DF2": [0.01, 0.65, 7.5, 8.5, 9.2], "r²SCAN+rVV10": [-0.04, 0.68, 7.2, 8.2, 9.0], "optB88-vdW": [0.06, 0.69, 7.1, 8.1, 8.9], "RPBE": [0.04, 0.68, 7.2, 8.2, 9.0], "bonds_at_the_saddle": "C–H 1.65 Å", "log10_prefactor": 14.2}, {"step": "(Cp)* → CHCHCHCHCH*", "rev-vdW-DF2": [-0.06, 0.56, 7.4, 8.4, 9.1], "r²SCAN+rVV10": [-0.18, 0.58, 7.2, 8.2, 8.9], "optB88-vdW": [0.01, 0.6, 7.0, 8.1, 8.8], "RPBE": [-0.07, 0.58, 7.2, 8.2, 9.0], "bonds_at_the_saddle": "C–C 1.94 Å", "log10_prefactor": 13.3}, {"step": "(Cp)* + O* → cyclo[CCHCHCHCH]* + OH*", "rev-vdW-DF2": [0.6, 1.48, -1.7, 0.9, 2.7], "r²SCAN+rVV10": [0.57, 1.55, -2.4, 0.3, 2.3], "optB88-vdW": [0.61, 1.45, -1.4, 1.2, 3.0], "RPBE": [0.64, 1.44, -1.3, 1.3, 3.1], "bonds_at_the_saddle": "C–H 1.45 Å, H–O 1.19 Å", "log10_prefactor": 13.9}], "CO*": [{"step": "CO* → C* + O*", "rev-vdW-DF2": [-0.78, 1.51, -3.3, -0.5, 1.4], "r²SCAN+rVV10": [-0.95, 1.5, -3.2, -0.5, 1.4], "optB88-vdW": [-0.69, 1.59, -4.1, -1.3, 0.8], "RPBE": [-0.52, 1.73, -5.6, -2.5, -0.3], "bonds_at_the_saddle": "C–O 1.76 Å", "log10_prefactor": 12.7}, {"step": "CO* → CO(g)", "values": "as above"}]}, "the_precursor_alone": {"about": "One dose and purge of the precursor on the clean face at 400 °C, in rev-vdW-DF2's simulation.", "gases_given_off_less_taken_up_per_nm2": {"H2(g)": 7.1, "CO(g)": 6.3, "Ru(C2H5)Cp(CO)2(g)": -3.1, "C2H4(g)": 2.1}, "left_on_each_nm2": {"CCHCHC*": 4.4, "C2*": 0.079}, "one_of_its_routes": "Ru(C2H5)Cp(CO)2(g) → Ru(s) + 5/4 CCHCHC* + C2H4(g) + 2 CO(g) + 7/4 H2(g)", "steps": [{"step": "Ru(C2H5)Cp(CO)2(g) → Ru(C2H5)Cp(CO)2*", "values": "as above"}, {"step": "Ru(C2H5)Cp(CO)2* → Ru(cyclo[CCHCHCHCH])(C2H5)(CO)2* + H*", "values": "as above"}, {"step": "Ru(cyclo[CCHCHCHCH])(C2H5)(CO)2* → Ru(C2H5)(CO)2* + cyclo[CCHCHCHCH]*", "values": "as above"}, {"step": "Ru(C2H5)(CO)2* → Ru(C2H5)(CO)* + CO*", "values": "as above"}, {"step": "cyclo[CCHCHCHCH]* → CHCHCHCCH*", "values": "as above"}, {"step": "Ru(C2H5)(CO)* → Ru(C2H5)* + CO*", "values": "as above"}, {"step": "CHCHCHCCH* → CHCCHCHC* + H*", "values": "as above"}, {"step": "CHCCHCHC* → CCHCHC* + CH*", "values": "as above"}, {"step": "Ru(C2H5)* → Ru(C2H4)* + H*", "values": "as above"}, {"step": "Ru(C2H4)* → Ru* + C2H4*", "values": "as above"}, {"step": "C2H4* → C2H4(g)", "rev-vdW-DF2": [1.64, 1.64, -0.6, 2.4, 4.5], "r²SCAN+rVV10": [1.9, 1.9, -3.4, 0.1, 2.6], "optB88-vdW": [1.51, 1.51, 0.8, 3.6, 5.5], "RPBE": [0.77, 0.77, 8.6, 10.1, 11.0], "log10_prefactor": 16.9}, {"step": "CO* → CO(g)", "times": "2", "values": "as above"}, {"step": "CH* → C* + H*", "times": "1/2", "values": "as above"}, {"step": "CH* + C* → CHC*", "times": "1/2", "values": "as above"}, {"step": "2 CHC* → CCHCHC*", "times": "1/4", "values": "as above"}, {"step": "2 H* → H2*, with no saddle by assumption", "times": "7/4", "values": "as above"}, {"step": "H2* → H2(g)", "times": "7/4", "values": "as above"}, {"step": "Ru* → Ru(s)", "values": "as above"}]}, "by_thermodynamics": {"about": "Each reactant's most favourable overall reaction by itself or with the film, whatever its rate, among the calculated solids and this network's gases, by rev-vdW-DF2's free energy at 300 °C.", "Ru(C2H5)Cp(CO)2": {"reaction": "Ru(C2H5)Cp(CO)2(g) → Ru(s) + 11/2 C(s) + CO2(g) + 5/2 CH4(g)", "electronic energy, and free energy at 200, 300 and 400 °C with each gas at 1 bar, in eV": {"rev-vdW-DF2": [-3.8, -5.16, -5.42, -5.66], "r²SCAN+rVV10": [-3.84, -5.2, -5.46, -5.7], "optB88-vdW": [-3.78, -5.14, -5.4, -5.64], "RPBE": [-3.04, -4.4, -4.66, -4.9]}, "agreement": "The functionals agree on the sign at 300 °C, where they differ by up to 0.80 eV, or 15% of its mean size."}, "O3": {"reaction": "3/2 Ru(s) + O3(g) → 3/2 RuO2(s)", "electronic energy, and free energy at 200, 300 and 400 °C with each gas at 1 bar, in eV": {"rev-vdW-DF2": [-6.59, -5.51, -5.3, -5.09], "r²SCAN+rVV10": [-7.4, -6.32, -6.11, -5.9], "optB88-vdW": [-7.05, -5.96, -5.75, -5.54], "RPBE": [-5.23, -4.15, -3.94, -3.73]}, "agreement": "The functionals agree on the sign at 300 °C, where they differ by up to 2.17 eV, or 41% of its mean size."}, "H2": "none"}, "decomposition_in_the_gas": {"method": "Single points in Gaussian bases in our DFT code, on PBE0-D3(BJ) structures, for the single steps that a search with the learned potential OrbMol-v2 found likeliest. Saddles have transition-state theory's rates, and bonds that break without one a ceiling, from rejoining at every collision. The rates are for 10 Pa of the vapour in 100 Pa of N2, and are forward ones alone, so less is lost where the products rejoin. Surfaces, chains and routes of several steps aren't counted, and can be far faster. Against 5 measured rates of silanes' and aluminium alkyls' eliminations at high pressure, the rates were off by a mean factor of 18.1 in ωB97M-V, 19.8 in PBE0-D3(BJ) and 86.0 in r²SCAN-D4. As free-energy barriers, in ωB97M-V, 8 differences between them of over 0.2 eV (0.68 on average) were 29% off, and 100% had the right sign. So ωB97M-V missed our pass mark (tenfold, with differences under 50% off and 85% right in sign). No transition metal's rate was checked, nor the slowing at low pressure. These rates aren't in the simulation.", "Ru(C2H5)Cp(CO)2": {"fastest_at_400_°C": "Ru(C2H5)Cp(CO)2 → Ru(C2H5)Cp(CO) + CO", "doubts": ["Some of these results are doubtful; see the notes after them."], "log10 of a ceiling on the calculated channels' forward rate per second at 200, 300 and 400 °C": {"ωB97M-V": [3.2, 5.5, 6.3], "PBE0-D3(BJ)": [0.2, 3.3, 5.4], "r²SCAN-D4": [-1.3, 2.2, 4.7], "ωB97M(2)": [2.0, 4.7, 6.1], "CCSD(T)": [2.4, 5.0, 6.2]}, "notes_on_the_results": {"doubts": ["In Ru(C2H5)Cp(CO) a C–H bond fills the empty site, and has to be displaced for the products to rejoin, so the ceiling may be far too high."]}}, "O3": {"fastest_at_400_°C": "O3 → O2 + O", "log10 of a ceiling on the calculated channels' forward rate per second at 200, 300 and 400 °C": {"ωB97M-V": [0.5, 1.8, 2.7], "PBE0-D3(BJ)": [0.5, 1.8, 2.7], "r²SCAN-D4": [-1.4, 0.2, 1.4], "ωB97M(2)": [0.3, 1.6, 2.5], "CCSD(T)": [-1.6, 0.1, 1.3]}}, "H2": {"fastest_at_400_°C": "H2 → 2 H", "log10 of a ceiling on the calculated channels' forward rate per second at 200, 300 and 400 °C": {"ωB97M-V": [-39.8, -31.6, -25.8], "PBE0-D3(BJ)": [-38.0, -30.1, -24.5], "r²SCAN-D4": [-39.4, -31.3, -25.6], "ωB97M(2)": [-39.8, -31.6, -25.8], "CCSD(T)": [-40.2, -31.9, -26.1]}}}}, "simulated_growth": {"about": "Simulated every 25 °C. Growth is the metal's atoms a nm² in the last cycle, and counts from 0.15. It's unlimited, as in chemical vapour deposition, if it's over 30 or if a dose of the precursor by itself still deposits over a quarter as much after 200 to 1,900 s of it, on the shared steps, which lack any traps or routes that this cycle's add. That deposit may then still be changing, by tenfold or more. What one reactant deposits otherwise is named at about that share, and etching is a net loss of the metal. Such rates assume an endless supply of gas. Self-limited growth needn't be saturated, since the cycle may clear the residues that stop a reactant by itself. A window is where growth is self-limited, the metal's share of the deposit is within 9 at.% of the film's, the precursor doesn't go on depositing with its residues, and no foreign solid is named. One is named only if it's favoured at the end of every dose (in unlimited growth, of the precursor's), among the elements and the incomplete set of compounds, nearly all binary, that were calculated. The face also has to hold over one atom a nm² of each of its foreign elements, even if only in whole ligands, so a solid may be favoured within a window too. Of several, the one that gains most for each of its atoms is named, though another may be more stable. Wherever growth passed those tests as self-limited, up to five cycles were also run with the precursor's dose 100 times as long, and likewise with that of any co-reactant with Al or Zn. The precursor's part of a deposit is its metal, and that co-reactant's is all the rest. Unless that part was then under 4.5 atoms a nm², or under 7.5 times the usual growth, whole runs followed with the dose 10 and 100 times as long, and one that swings gives its mean. A rise from one length to the next is steep if each usual dose's length adds over 0.15 atoms a nm², and over a quarter of the usual growth. Growth doesn't count as self-limited where that part passes 45 atoms a nm² (80 for the precursor on a metal, with a co-reactant of Si or B, or with one of Al or Zn where the precursor alone deposits under 0.15) with or after a steep rise, even if it then levels off. Where the hundredfold dose gave under 45, but over 13.5 and over 22.5 times the usual growth, a dose 1,000 times as long was run too, which counts only if its own rise is steep. All those runs start from the clean face, which a longer dose can poison sooner, so a rise can be missed. The amounts are given up to 400 °C, and not for the further runs. All four functionals put every checked deposition from a halide, a carbonyl or RuO4 too far uphill, by about half of its enthalpy's mean size, so a lack of growth, or etching, may be false even where they agree.", "doubt": "The precursor's carbon has no sink in the model's main runs, so any that stays shuts the face, and limits the growth by assumption. A lack of deposition by the precursor alone, or a window's upper end, is therefore no sign that it's stable. In the other limit, if its carbon can also become graphite with no barrier, which may be too easy, the precursor alone first goes on depositing at 325 °C in rev-vdW-DF2. Only bare C atoms and chains become graphite, so any other fragments can jam the face, and delay that by over 100 K. RuO3 leaves as fast as its vapour pressure in the model allows at 650 °C in r²SCAN+rVV10. That rate is an upper bound, and the pressure can be several powers of ten off, so any etching, onset or end of growth there is unsure. Near or below the simulated amounts of O*, DFT's layers rebuild the face or react, so their saturation is unsure, and a real face may go on reacting. Whether rev-vdW-DF2 has a window rests on which adsorbates are assumed to crowd each other.", "rev-vdW-DF2": {"outcomes": {"50 to 75 °C": "no growth of Ru", "100 °C": "no growth of Ru, with solid C favoured", "125 to 150 °C": "no growth of Ru", "175 to 625 °C": "self-limited growth", "650 °C": "etching"}, "°C": [100, 150, 200, 250, 300, 350, 400], "Ru in a cycle": [0, 0.13, 2.1, 2.9, 3.1, 3.1, 3.3], "Ru from the precursor alone, with no sink for its carbon": [0, 0, 0, 0, 0, 0, 0], "Ru from the precursor alone, if its residues can form solids, and its carbon graphite, with no barrier": [0, 0, 0, 0, 0.026, 4.5, 6.3], "earlier_cycles_that_did_grow_where_the_last_doesn't,_if_ten_or_more": {"50 °C": 14, "75 °C": 16, "100 °C": 14}, "C left in broken ligands by its first dose": [12, 17, 17, 18, 18, 18, 18], "at_150_°C_where_the_cycles_give_no_growth": {"left_on_each_nm2": {"O*": 4.5, "CCHCHC*": 4.2, "H*": 2.1, "C*": 0.12}, "most_limiting_step": "CCHCHC* → 2 CHC*, in the dose and purge of O3. Its barrier on the bare face is 1.47 eV. Made ten times faster both ways, it raises the growth a few cycles later from 0.13 to 1.2, the most of 38 tried that pile up no residue. Over the last 20 of 200 more cycles the mean growth is 1.2 with that haste, and 0.13 without."}}, "r²SCAN+rVV10": {"outcomes": {"50 °C": "no growth of Ru, with solid C favoured", "75 °C": "no growth of Ru", "100 to 150 °C": "no growth of Ru, with solid C favoured", "175 to 650 °C": "self-limited growth"}, "°C": [100, 150, 200, 250, 300, 350, 400], "Ru in a cycle": [0, 0, 1.6, 2.8, 3.0, 3.0, 3.0], "Ru from the precursor alone, with no sink for its carbon": [0, 0, 0, 0, 0, 0, 0], "Ru from the precursor alone, if its residues can form solids, and its carbon graphite, with no barrier": [0, 0, 0, 0, 0, 0.3, 4.6], "still_changing_in_the_last_cycle": "75 to 100 °C", "earlier_cycles_that_did_grow_where_the_last_doesn't,_if_ten_or_more": {"75 °C": 40, "100 °C": 36, "125 °C": 17}, "C left in broken ligands by its first dose": [10, 16, 17, 17, 18, 18, 18], "at_150_°C_where_the_cycles_give_no_growth": {"left_on_each_nm2": {"H*": 5.8, "CCHCHC*": 4.5, "O*": 4.0}}}, "optB88-vdW": {"outcomes": {"50 to 100 °C": "no growth of Ru", "125 °C": "no growth of Ru, with solid C favoured", "150 °C": "no growth of Ru", "175 to 625 °C": "self-limited growth", "650 °C": "etching"}, "°C": [100, 150, 200, 250, 300, 350, 400], "Ru in a cycle": [0, 0, 1.2, 2.9, 3.1, 3.2, 3.4], "Ru from the precursor alone, with no sink for its carbon": [0, 0, 0, 0, 0, 0, 0], "Ru from the precursor alone, if its residues can form solids, and its carbon graphite, with no barrier": [0, 0, 0, 0, 0.01, 4.5, 5.7], "C left in broken ligands by its first dose": [12, 17, 17, 18, 18, 18, 18], "at_150_°C_where_the_cycles_give_no_growth": {"left_on_each_nm2": {"CCHCHC*": 4.5, "O*": 4.4, "H*": 0.26}, "most_limiting_step": "The face is still slowly filling with C, of which the doses remove less than they bring."}}, "RPBE": {"outcomes": {"50 to 150 °C": "no growth of Ru", "175 to 375 °C": "self-limited growth", "400 to 425 °C": "no growth of Ru", "450 to 650 °C": "etching"}, "°C": [100, 150, 200, 250, 300, 350, 400], "Ru in a cycle": [0, 0.015, 0.69, 0.96, 0.53, 0.29, 0.14], "Ru from the precursor alone, with no sink for its carbon": [0, 0, 0, 0, 0, 0, 0], "Ru from the precursor alone, if its residues can form solids, and its carbon graphite, with no barrier": [0.018, 0.014, 0.012, 0.012, 0.013, 0.011, 0.011], "earlier_cycles_that_did_grow_where_the_last_doesn't,_if_ten_or_more": {"100 °C": 10, "125 °C": 11, "150 °C": 12}, "C left in broken ligands by its first dose": [6.4, 6.3, 7.6, 7.2, 4.8, 3.4, 3.2], "at_150_°C_where_the_cycles_give_no_growth": {"left_on_each_nm2": {"O*": 5.3, "CCHCHC*": 4.4}, "most_limiting_step": "CCHCHC* → 2 CHC*, in the dose and purge of O3. Its barrier on the bare face is 1.53 eV. Made ten times faster both ways, it raises the growth a few cycles later from 0.015 to 0.086, the most of 38 tried that pile up no residue. Over the last 20 of 200 more cycles the mean growth is 0.19 with that haste, and 0.015 without."}}, "rev-vdW-DF2, if every adsorbate crowds every other": {"50 to 100 °C": "no growth of Ru, with solid RuO2 favoured", "125 to 375 °C": "no growth of Ru, with solid C favoured", "400 to 450 °C": "self-limited growth, with solid C favoured", "475 to 625 °C": "self-limited growth", "650 °C": "etching"}}, "one_simulated_cycle": {"about": "Cycle 3 of rev-vdW-DF2's simulation at 300 °C, on each nm². Only the largest amounts are given.", "doses": [{"dose": "Ru(C2H5)Cp(CO)2", "gases_given_off_less_taken_up": {"H2(g)": 7.2, "CO(g)": 6.2, "Ru(C2H5)Cp(CO)2(g)": -3.1, "C2H4(g)": 1.9}, "left_after_its_purge": {"CCHCHC*": 4.4, "O*": 2.9}}, {"dose": "O3", "gases_given_off_less_taken_up": {"O2(g)": 24000000, "O3(g)": -16000000, "CO2(g)": 18, "H2O(g)": 4.4}, "left_after_its_purge": {"O*": 13}}, {"dose": "H2", "gases_given_off_less_taken_up": {"H2(g)": -10, "H2O(g)": 10}, "left_after_its_purge": {"O*": 2.9}}]}, "simulated_window_up_to_400_°C": {"rev-vdW-DF2": "175 to 400 °C", "r²SCAN+rVV10": "175 to 400 °C", "optB88-vdW": "175 to 400 °C", "RPBE": "175 to 375 °C", "agreement": "All have one, and share 175 to 375 °C.", "rev-vdW-DF2, if every adsorbate crowds every other": "none", "what the precursor's own deposition leaves of each window if its carbon can also become graphite with no barrier": {"rev-vdW-DF2": "175 to 300 °C", "r²SCAN+rVV10": "175 to 350 °C", "optB88-vdW": "175 to 300 °C", "RPBE": "175 to 375 °C"}, "caveat": "Within rev-vdW-DF2's window, a long dose of the precursor by itself favours solid C. It might go on decomposing on that solid, which the model can't show, so a real window may end far lower.", "solids_within_a_cycle": "At 300 °C rev-vdW-DF2 favours solid C after Ru(C2H5)Cp(CO)2, by 0.73 eV an atom; and RuO2 after O3, by 0.71 eV an atom. The model keeps such atoms on top, for another dose to remove, so a real film may be less pure, or that solid."}}